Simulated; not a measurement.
{"formula": "Sc2Mg3Zn3", "space_group": "R3m", "property": "plasma frequency and Fermi velocity", "method": {"name": "r²SCAN", "program": "The DFT code and BoltzTraP2 26.3.1", "known_error": "In our tests on 28 metals, its plasma frequencies missed the measured ones by 13% in the median and were mostly too high, most of all in the magnets Fe and FeSn, at 1.7 and 2.6 times the measured."}, "notes": ["BoltzTraP2 interpolated the bands from 396 irreducible k-points. The sums over the Fermi surface are at 300 K, without spin–orbit coupling. The plasma frequency is Drude's, unscreened. All electrons are taken to have one mean free path λ, which isn't calculated. Correlations that make electrons heavier are left out."], "values": {"plasma_frequency_eV": 4.57, "rms_fermi_velocity_1e5_m_per_s": 6.38, "resistivity_times_mean_free_path_1e-16_ohm_m2": 15.4, "lowest_plasma_frequency_eV": 4.4, "highest_plasma_frequency_eV": 4.65, "resistivity_times_mean_free_path_along_best_axis_1e-16_ohm_m2": 15.0, "resistivity_times_mean_free_path_along_worst_axis_1e-16_ohm_m2": 16.3}, "structure": {"cell": {"a": 4.712, "c": 23.139}, "sites": [["Sc", "3a", 0, 0, 0], ["Sc", "3a", 0, 0, 0.4843], ["Mg", "3a", 0, 0, 0.2375], ["Mg", "3a", 0, 0, 0.6153], ["Mg", "3a", 0, 0, 0.7445], ["Zn", "3a", 0, 0, 0.1186], ["Zn", "3a", 0, 0, 0.3609], ["Zn", "3a", 0, 0, 0.8712]], "relaxed_in": "r²SCAN", "starting_structure": "a calculated one from the Alexandria database"}, "ground_state": {"method": "r²SCAN", "program": "dft", "energy_above_hull_meV_per_atom": 23, "magnetic_order": "none"}, "notes_on_the_results": {"notes": ["The plasma frequency is 4.65 eV in the ab plane and 4.40 along c, with a root mean square of 4.57. On their own k-mesh, these sums have 0.36 states per eV and atom at the Fermi level.", "The resistivity times λ is 15.0 × 10⁻¹⁶ Ω m² in the ab plane and 16.3 along c, with a harmonic mean of 15.4."]}, "run_times": {"this_property": ["r²SCAN single point with band energies, 2 runs (8 atoms, 338 k-points): 21 s (bands at 58 k-points) and 32 s (bands at 144 k-points) on 4 vCPUs (AMD EPYC).", "r²SCAN single point with band energies, 3 runs (8 atoms, 338 k-points): from 14 s to 18 s (both of those: bands at 320 k-points) on 16 vCPUs (AMD EPYC), summing to 49 s.", "BoltzTraP2, band interpolation and Boltzmann transport, 3 runs (8 atoms, 4 bands): from 5 s (58 irreducible k-points) to 6 s (144 irreducible k-points) on 4 vCPUs (AMD EPYC), summing to 16 s.", "Together these used 18 vCPU-minutes."]}}